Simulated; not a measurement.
{"formula": "Y2Ge2O7", "space_group": "P-1", "property": "band gap", "method": {"name": "HSE06, without phonons or spin–orbit coupling, but for the values that name the coupling", "program": "dft", "known_error": "In our tests on crystals other than halides to which it gave 4 to 6 eV, HSE06 missed 14 measured band gaps by 0.4 eV on average, nearly always too narrow, and 28 edges of absorption by as much, either way."}, "notes": ["Coordinates of k are in the reciprocal axes of the conventional cell."], "values": {"band_gap_eV": 5.4, "gap_type": "indirect", "valence_top_at": "zone-boundary point k = (0, 0.5, −0.5)", "conduction_bottom_at": "Γ", "least_direct_gap_eV": 5.53, "least_direct_gap_at": "Γ", "band_gap_with_spin_orbit_eV": 5.4}, "structure": {"cell": {"a": 6.774, "b": 6.773, "c": 12.308, "alpha": 96.08, "beta": 91.44, "gamma": 91.88}, "sites": [["Y", "2i", 0.0409, 0.3348, 0.1138], ["Y", "2i", 0.1131, 0.1095, 0.3615], ["Y", "2i", 0.3101, 0.8354, 0.1161], ["Y", "2i", 0.3871, 0.1778, 0.6344], ["Ge", "2i", 0.1284, 0.6348, 0.3775], ["Ge", "2i", 0.1664, 0.1389, 0.8856], ["Ge", "2i", 0.3849, 0.7032, 0.5964], ["Ge", "2i", 0.4908, 0.6546, 0.8283], ["O", "2i", 0.0011, 0.3336, 0.9191], ["O", "2i", 0.0053, 0.0275, 0.1873], ["O", "2i", 0.0548, 0.2068, 0.571], ["O", "2i", 0.0543, 0.4142, 0.3019], ["O", "2i", 0.2217, 0.889, 0.6289], ["O", "2i", 0.2335, 0.0889, 0.0165], ["O", "2i", 0.2954, 0.7095, 0.9131], ["O", "2i", 0.2775, 0.8039, 0.3125], ["O", "2i", 0.2859, 0.5527, 0.4802], ["O", "2i", 0.3362, 0.4977, 0.1218], ["O", "2i", 0.3715, 0.2026, 0.8153], ["O", "2i", 0.4046, 0.528, 0.6926], ["O", "2i", 0.4157, 0.1604, 0.4503], ["O", "2i", 0.3889, 0.1436, 0.2242]], "relaxed_in": "r²SCAN", "starting_structure": "a calculated one from the Materials Project"}, "ground_state": {"method": "r²SCAN", "program": "dft", "energy_above_hull_meV_per_atom": 31, "band_gap_eV": 4.28, "magnetic_order": "none"}, "notes_on_the_results": {"notes": ["Spin–orbit coupling doesn't change the gap in r²SCAN on this structure, and so is taken not to change HSE06's.", "The remaining notes are on the crystal's structure and ground state.", "The crystal lies 31 meV per atom above another structure of this formula, one from the Materials Project in space group Fd-3m.", "Another structure of this formula, a measured one (COD 2016209) in space group P4_32_12, lies 23 meV per atom below the crystal."]}, "run_times": {"this_property": ["HSE06 single point with band energies (44 atoms, 12 k-points, bands at 6 k-points): 50 s on 16 vCPUs (Intel Xeon).", "r²SCAN+SOC single point with band energies (44 atoms, 18 k-points, with a search for the band edges over many further k-points): 31 s on 16 vCPUs (AMD EPYC).", "Together these used 22 vCPU-minutes.", "Of these, the runs added for a study of the band edges with spin–orbit coupling (methods run: r²SCAN+SOC) used 8.3 vCPU-minutes.", "A calculation may also rest on runs that weren't added for it."]}}